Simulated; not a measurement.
{"formula": "CuGa2(SeO3)4", "space_group": "P2_1/c", "property": "one free layer's structure and bands, and the energy to peel it off the crystal", "method": {"name": "r²SCAN+rVV10, with HSE06 for the gap that is marked so", "program": "dft", "known_error": "Layers with moments or a Hubbard U are all but untested against measurement, and in our tests of r²SCAN+rVV10 on others its exfoliation energies lay within the wide scatter of measurements for three crystals and 35% under the one measurement for a fourth, the gaps of 11 monolayers were on average a fifth narrower than tunnelling spectra give on a substrate (which itself narrows them), and the ionisation energies of three dichalcogenides were within 0.15 eV of the usual values on a substrate, so that with the narrow gaps their affinities came out 0.4 to 0.6 eV too large, while wide-gap BN's ionisation energy was 1.5 eV too small. Those tests were all without HSE06."}, "notes": ["X lies along the layer's a, and Y along its b.", "The layer's values leave out spin–orbit coupling.", "The free layer keeps the order of spins that it has within the crystal, and no other was tried.", "The shortest contact between the crystal's layers is Se–O.", "The layer was relaxed with about 14 Å of vacuum between its images, keeping its symmetry, and wasn't tested for distortions or unstable vibrations. Its cell is converged to about 0.3% by its stress, with any steps made between relaxations in fixed cells.", "The space group and the ground state are the bulk crystal's, as are the sizes of the errors in the later notes, though their warnings about the method hold for the layer too.", "The remaining notes are on the crystal's structure and ground state.", "Without a U, the gap in r²SCAN+rVV10 of a compound with moments on an open d shell can be several times too narrow.", "r²SCAN+rVV10 can choose the wrong magnetic order, or give one to a crystal that really has none."], "caution": "Some of these results are doubtful; see the notes after them.", "structure": {"free_layer": {"layer_group_in_its_standard_setting": "p2_1/b11", "cell": {"a": 4.577, "b": 14.921, "gamma": 90.0}, "columns": ["element", "x", "y", "height_Å", "moment_within_its_sphere_μB"], "atoms": [["Cu", 0.0, 0.0, 0.0, 0.69], ["Cu", 0.5, 0.5, 0.0, -0.69], ["Ga", 0.5964, 0.8092, -1.219, 0.0], ["Ga", 0.9036, 0.3092, -1.219, 0.0], ["Ga", 0.0964, 0.6908, 1.219, 0.0], ["Ga", 0.4036, 0.1908, 1.219, 0.0], ["Se", 0.0778, 0.9252, -2.742, 0.0], ["Se", 0.4222, 0.4252, -2.742, 0.0], ["Se", 0.126, 0.6509, -1.634, 0.0], ["Se", 0.374, 0.1509, -1.634, 0.0], ["Se", 0.626, 0.8491, 1.634, 0.0], ["Se", 0.874, 0.3491, 1.634, 0.0], ["Se", 0.5778, 0.5748, 2.742, 0.0], ["Se", 0.9222, 0.0748, 2.742, 0.0], ["O", 0.68, 0.343, -2.739, 0.0], ["O", 0.82, 0.843, -2.739, 0.0], ["O", 0.1058, 0.2174, -2.194, 0.0], ["O", 0.3942, 0.7174, -2.194, 0.0], ["O", 0.5824, 0.5124, -1.933, -0.07], ["O", 0.9176, 0.0124, -1.933, 0.07], ["O", 0.2007, 0.3988, -1.427, -0.01], ["O", 0.2993, 0.8988, -1.427, 0.01], ["O", 0.5859, 0.2216, -0.646, 0.01], ["O", 0.9141, 0.7216, -0.646, -0.01], ["O", 0.2346, 0.1072, -0.156, 0.05], ["O", 0.2654, 0.6072, -0.156, -0.05], ["O", 0.7346, 0.3928, 0.156, -0.05], ["O", 0.7654, 0.8928, 0.156, 0.05], ["O", 0.0859, 0.2784, 0.646, -0.01], ["O", 0.4141, 0.7784, 0.646, 0.01], ["O", 0.7007, 0.1012, 1.427, 0.01], ["O", 0.7993, 0.6012, 1.427, -0.01], ["O", 0.0824, 0.9876, 1.933, 0.07], ["O", 0.4176, 0.4876, 1.933, -0.07], ["O", 0.6058, 0.2826, 2.194, 0.0], ["O", 0.8942, 0.7826, 2.194, 0.0], ["O", 0.18, 0.157, 2.739, 0.0], ["O", 0.32, 0.657, 2.739, 0.0]], "relaxed_in": "r²SCAN+rVV10"}, "bulk_crystal": {"cell": {"a": 16.795, "b": 4.558, "c": 14.849, "beta": 115.64}, "sites": [["Cu", "2a", 0, 0, 0], ["Cu", "2b", 0.5, 0, 0], ["Ga", "4e", 0.0802, 0.0848, 0.7288], ["Ga", "4e", 0.4177, 0.6082, 0.1513], ["Se", "4e", 0.1082, 0.6111, 0.9032], ["Se", "4e", 0.1814, 0.5683, 0.6612], ["Se", "4e", 0.318, 0.0972, 0.985], ["Se", "4e", 0.3931, 0.1361, 0.2987], ["O", "4e", 0.0112, 0.7587, 0.8984], ["O", "4e", 0.0423, 0.1047, 0.3013], ["O", "4e", 0.0945, 0.7067, 0.1441], ["O", "4e", 0.1269, 0.0956, 0.0482], ["O", "4e", 0.1449, 0.6257, 0.3513], ["O", "4e", 0.18, 0.1856, 0.2456], ["O", "4e", 0.3162, 0.6728, 0.5647], ["O", "4e", 0.3534, 0.0983, 0.7118], ["O", "4e", 0.3706, 0.567, 0.4229], ["O", "4e", 0.4076, 0.195, 0.5578], ["O", "4e", 0.4563, 0.5767, 0.7568], ["O", "4e", 0.4916, 0.2209, 0.887]], "relaxed_in": "r²SCAN+rVV10", "starting_structure": "a calculated one from the Materials Project"}}, "values": {"exfoliation_energy_meV_per_Å2": 20.1, "exfoliation_energy_meV_per_atom": 36, "layer_band_gap_eV": 1.91, "layer_gap_is_direct": null, "layer_least_direct_gap_eV": 1.92, "layer_least_direct_gap_at": "Γ", "layer_band_gap_hse06_eV": 4.22, "layer_ionisation_energy_eV": 6.29, "layer_electron_affinity_eV": 4.38, "layer_magnetic_order": "antiferromagnetic", "layer_thickness_between_outermost_nuclei_Å": 5.48, "layer_strain_when_freed_percent": {"least": 0.4, "greatest": 0.5}, "layer_spacing_in_the_crystal_Å": 7.57, "shortest_contact_between_layers_Å": 2.9}, "ground_state": {"method": "r²SCAN+rVV10", "program": "dft", "energy_above_hull_meV_per_atom": 0, "magnetic_order": "antiferromagnetic", "kind_of_order_is_decided_in_this_method": false}, "notes_on_the_results": {"notes": ["The layer's gap comes out indirect, with its valence top at S and its conduction bottom at Y, but by under 0.1 eV, too little for the method to settle.", "In HSE06, by the DFT code, at the same positions and without spin–orbit coupling, the layer's gap is 4.22 eV. The crystal's gap in HSE06 is 4.00 eV.", "The remaining notes are on the crystal's structure and ground state.", "The magnetic order is undecided, since the lowest states are too close to rank with confidence.", "The gap depends on the order: in r²SCAN+rVV10 and on the same k-points, another state, with a net moment of 0.5 μB per formula unit, has a gap that is 0.07 eV narrower."]}, "run_times": {"this_property": ["r²SCAN+rVV10 single point, 15 runs (spin-polarised): from 33 s (38 atoms, 10 k-points, cell with vacuum) to 1.9 min (76 atoms, 20 k-points) on 16 vCPUs (AMD EPYC), summing to 20 min.", "r²SCAN+rVV10 relaxation in a fixed cell, 10 runs (38 atoms, 10 k-points, spin-polarised, cell with vacuum): from 50 s to 59 s (both of those: 5 steps) on 16 vCPUs (AMD EPYC), summing to 9.2 min.", "r²SCAN+rVV10 single point with band energies, 2 runs (38 atoms, 10 k-points, spin-polarised, cell with vacuum): 2.0 min (bands at 59 k-points) and 2.3 min (bands at 74 k-points) on 16 vCPUs (AMD EPYC).", "HSE06 single point with band energies, 2 runs (4 k-points, bands at 3 k-points, spin-polarised): 1.9 min (38 atoms, cell with vacuum) and 2.1 min (76 atoms) on 32 vCPUs (AMD EPYC).", "Together these used 11 vCPU-hours."]}}